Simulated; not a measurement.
{"formula": "Tl3TbEr2Se6", "space_group": "C2/m", "property": "orbital make-up of the electronic states", "method": {"name": "r²SCAN+rVV10, with Löwdin's projections of the states", "program": "our DFT code", "known_error": "In our tests on 61 crystals, our DFT code and VASP agreed within 0.05 eV on a centre and 1 point on a share nine times in ten, but another choice of orbitals often changes a share by 10 to 60% of itself, and typically moves a centre by 0.1 eV, or by 0.3 for an early metal's d and 0.7 for a metal's p."}, "notes": ["Our DFT code projects the states on free atoms' orbitals, made orthogonal by Löwdin's method, and our own script averages over energy, so counts and shares are approximate.", "A shell's centre is the mean energy of the middle 80% of its filled states, over all its element's atoms, and its marks are the means around their 10% and 90% points. Its count includes its share of the bonds, so a formally empty shell has one too.", "Energies are from the valence-band top, and states are counted down to −17 eV. A shell may have gaps between its marks, so its centre is a mean and needn't be a level. Weight in a distant band can pull a mark far out, and the centre too.", "The shares of the highest filled and the lowest empty state are means over any states that are degenerate with them. Those within 0.3 eV can differ, since a flatter band nearby can outweigh that state.", "The rest of the states lies in shells that aren't named, such as most elements' outer s, or in no orbital, as between the atoms. Most metals' empty p shells aren't projected on, so their neighbours' counts and shares take in part of that weight.", "The d shells of Tb and Er are wide enough to take in part of the neighbours' states, so their weight in the filled states can be too high.", "These states are calculated without spin–orbit coupling, which would split Se 4p and Tl 6p.", "The remaining notes are on the crystal's structure and ground state.", "Tb and Er are calculated as trivalent, with their 4f electrons held in the core, so those moments and levels are left out. Their PAW files are pslibrary's, regenerated with an added f projector that was set by agreement with VASP.", "The gap in r²SCAN+rVV10 is typically 20 to 30% too narrow, by our tests.", "With spin–orbit coupling a gap in r²SCAN+rVV10 is usually too narrow, so it needn't be nearer the real one than the gap without.", "The ground state's values with spin–orbit coupling are our DFT code's without it, plus the changes that VASP finds in r²SCAN, since our DFT code can't add it with our PAW files that hold 4f electrons in the core."], "caution": "The crystal's structure or ground state is in some doubt; see the notes after the results.", "values": {"filled_shells": {"Tl 6s": {"electrons_per_atom": 1.9, "centre_eV": -5.02, "lower_mark_eV": -6.5, "upper_mark_eV": -1.6}, "Tl 6p": {"electrons_per_atom": 0.9, "centre_eV": null, "lower_mark_eV": null, "upper_mark_eV": -2.3}, "Tb 5d": {"electrons_per_atom": 1.8, "centre_eV": null, "lower_mark_eV": null, "upper_mark_eV": -1.8}, "Er 5d": {"electrons_per_atom": 1.8, "centre_eV": null, "lower_mark_eV": null, "upper_mark_eV": -1.9}, "Se 4p": {"electrons_per_atom": 4.6, "centre_eV": -2.76, "lower_mark_eV": -4.5, "upper_mark_eV": -1.5}}, "shares_within_0.3_eV_of_the_valence_band_top_percent": {"Se 4p": 75, "Tl 6s": 20, "Tl 6p": 1, "Er 5d": 1, "the rest": 2}, "shares_within_0.3_eV_of_the_conduction_band_bottom_percent": {"Er 5d": 30, "Tl 6p": 27, "Tb 5d": 19, "Se 4p": 10, "Tl 6s": 1, "the rest": 12}, "shares_of_the_highest_filled_state_percent": {"Se 4p": 77, "Tl 6s": 21, "the rest": 1}, "shares_of_the_lowest_empty_state_percent": {"Tl 6p": 38, "Er 5d": 21, "Tb 5d": 13, "Se 4p": 11, "Tl 6s": 1, "the rest": 16}}, "structure": {"cell": {"a": 7.119, "b": 12.331, "c": 8.054, "beta": 107.13}, "sites": [["Tl", "2a", 0, 0, 0], ["Tl", "4g", 0, 0.3344, 0], ["Tb", "2d", 0, 0.5, 0.5], ["Er", "4h", 0, 0.1668, 0.5], ["Se", "4i", 0.2312, 0, 0.7041], ["Se", "8j", 0.2369, 0.3316, 0.7051]], "relaxed_in": "r²SCAN+rVV10", "starting_structure": "a calculated one from the Alexandria database"}, "ground_state": {"method": "r²SCAN+rVV10", "program": "our DFT code", "energy_above_hull_meV_per_atom": 0, "magnetic_order_without_4f_moments": "none"}, "notes_on_the_results": {"notes": ["Part of Tl 6p lies far down, among the s bands, which pull its lower mark down to −13.0 eV, and can pull its centre too, which comes out at −5.12 eV, so neither is given as a value.", "Part of Tb 5d lies far down, among the s bands, which pull its lower mark down to −11.8 eV, and can pull its centre too, which comes out at −3.78 eV, so neither is given as a value.", "Part of Er 5d lies far down, among the s bands, which pull its lower mark down to −12.2 eV, and can pull its centre too, which comes out at −3.88 eV, so neither is given as a value.", "The remaining notes are on the crystal's structure and ground state.", "The ground state's band edges weren't searched for again with spin–orbit coupling, so its gap with that may be too wide."]}, "run_times": {"this_property": ["Our DFT code, r²SCAN+rVV10 single point with density of states (12 atoms, 100 k-points, 800-point k-mesh for the density of states): 68 s on 16 vCPUs (Intel Xeon)."]}}